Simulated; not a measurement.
{"formula": "Mg5FeO6", "space_group": "C2/m", "property": "phonon spectrum", "method": {"name": "harmonic phonons by finite displacements in r²SCAN+U", "program": "Our DFT code for the forces and phonopy 4.13 for the interpolation, with our own scripts for the force constants and sums", "known_error": "In our tests of r²SCAN, 11 of 136 crystals with a measured structure had an imaginary mode, and in 7 crystals whose lowest mode was at 20i to 73i cm⁻¹, VASP's lay within 9 cm⁻¹ of it."}, "notes": ["The force constants are from frozen waves at 6 distinct wavevectors, on a superlattice that is at least 10 Å across.", "The LO–TO splitting is from Born charges and ε∞ found by perturbation theory in our DFT code with PBEsol+U, on the crystal as relaxed in PBEsol+U, with a U of 3.5 eV on Fe, so the longitudinal modes and the highest frequency are less sure than the rest.", "The optical frequencies at Γ are without the shift of the longitudinal modes.", "The zone's boundary is listed only where a wave doubles the cell.", "The dispersion's lines are in the reciprocal axes of the conventional cell, and run from Γ up to the wave that doubles the primitive cell. A point with * is interpolated, which is least sure for the lowest branches, and can make a real mode imaginary. At ζ = 0 the longitudinal modes have their shift for that direction.", "A negative frequency is an imaginary one.", "Wavevectors q are in the reciprocal axes of the conventional cell. After ≡ comes the shortest equivalent one.", "The remaining notes are on the crystal's structure and ground state.", "In our tests on oxides, the gap in r²SCAN with a U missed measured ones by 0.5 eV on average, and was about as often too wide as too narrow.", "r²SCAN+U can choose the wrong magnetic order, or give one to a crystal that really has none."], "caution": "Some of these results are doubtful; see the notes after them.", "values": {"has_imaginary_modes": true, "most_imaginary_frequency_cm-1": -401, "most_imaginary_at": "q = (1, 0, 0) ≡ (0, 1, 0)", "highest_frequency_cm-1": 680, "optical_frequencies_at_gamma_cm-1": [-349, 211, 234, 235, 270, 295, 309, 315, 348, 349, 353, 362, 371, 372, 374, 375, 392, 392, 403, 409, 417, 425, 425, 464, 465, 487, 493, 511, 512, 518, 521, 523, 576], "highest_longitudinal_frequency_at_gamma_cm-1": 680, "frequencies_at_zone_boundary_cm-1": {"q = (1, 0, 0) ≡ (0, 1, 0)": [-401, 157, 183, 208, 215, 217, 244, 266, 277, 280, 308, 309, 326, 332, 349, 354, 357, 362, 380, 384, 391, 402, 420, 424, 433, 439, 443, 463, 473, 516, 516, 518, 534, 572, 631, 661], "q = (0, 0, 1/2)": [-357, 155, 157, 176, 209, 219, 268, 282, 291, 294, 317, 317, 337, 362, 365, 370, 372, 377, 383, 388, 388, 397, 404, 406, 425, 436, 473, 475, 476, 480, 507, 513, 520, 528, 645, 673], "q = (1/2, 1/2, 1/2)": [-285, 176, 188, 209, 232, 235, 255, 256, 277, 283, 283, 292, 297, 338, 344, 363, 369, 370, 387, 391, 399, 400, 408, 414, 416, 421, 425, 447, 468, 510, 535, 554, 564, 582, 595, 628], "q = (1/2, 1/2, 0)": [-240, 171, 184, 200, 207, 229, 265, 274, 278, 298, 308, 330, 332, 337, 345, 364, 380, 384, 392, 399, 400, 407, 410, 419, 423, 437, 440, 446, 462, 465, 524, 525, 542, 563, 616, 649], "q = (1, 0, 1/2) ≡ (0, 1, 1/2)": [-143, 190, 196, 197, 241, 249, 250, 267, 277, 279, 301, 304, 322, 364, 369, 371, 372, 388, 393, 398, 400, 401, 405, 420, 425, 426, 438, 439, 445, 456, 537, 544, 569, 574, 599, 611]}, "dispersion_cm-1": {"(ζ, 0, 0)": {"ζ = 0": [-349, 0, 0, 0, 214, 234, 235, 270, 295, 309, 315, 348, 349, 353, 362, 372, 372, 374, 386, 392, 403, 404, 417, 425, 425, 461, 465, 487, 490, 511, 512, 518, 521, 523, 576, 674], "ζ = 1/2*": [-234, 159, 179, 201, 217, 232, 268, 272, 291, 300, 308, 317, 327, 351, 366, 370, 372, 382, 390, 393, 397, 397, 401, 408, 416, 427, 439, 451, 475, 475, 510, 521, 546, 584, 590, 666], "ζ = 1": [-401, 157, 183, 208, 215, 217, 244, 266, 277, 280, 308, 309, 326, 332, 349, 354, 357, 362, 380, 384, 391, 402, 420, 424, 433, 439, 443, 463, 473, 516, 516, 518, 534, 572, 631, 661]}, "(0, ζ, 0)": {"ζ = 0": [-349, 0, 0, 0, 211, 235, 235, 270, 295, 310, 315, 348, 349, 353, 362, 371, 372, 375, 383, 392, 393, 409, 417, 425, 425, 464, 465, 487, 493, 509, 512, 518, 521, 522, 576, 680], "ζ = 1/2*": [-367, 101, 115, 164, 216, 235, 238, 262, 285, 301, 308, 320, 334, 343, 356, 362, 362, 375, 377, 381, 388, 397, 409, 421, 436, 449, 464, 468, 491, 505, 509, 522, 540, 564, 589, 676], "ζ = 1": [-401, 157, 183, 208, 215, 217, 244, 266, 277, 280, 308, 309, 326, 332, 349, 354, 357, 362, 380, 384, 391, 402, 420, 424, 433, 439, 443, 463, 473, 516, 516, 518, 534, 572, 631, 661]}, "(0, 0, ζ)": {"ζ = 0": [-349, 0, 0, 0, 215, 234, 235, 270, 295, 309, 315, 348, 350, 353, 362, 372, 373, 374, 380, 392, 403, 409, 417, 425, 425, 460, 465, 487, 490, 511, 512, 517, 521, 523, 576, 674], "ζ = 1/4*": [-351, 86, 101, 152, 215, 227, 228, 270, 284, 303, 323, 323, 348, 356, 362, 372, 378, 383, 389, 394, 402, 405, 407, 417, 425, 446, 463, 472, 487, 490, 510, 511, 521, 529, 617, 675], "ζ = 1/2": [-357, 155, 157, 176, 209, 219, 268, 282, 291, 294, 317, 317, 337, 362, 365, 370, 372, 377, 383, 388, 388, 397, 404, 406, 425, 436, 473, 475, 476, 480, 507, 513, 520, 528, 645, 673]}}, "density_of_states": {"bin_width_cm-1": 40, "percent_of_modes": [0, 0, 1, 2, 5, 7, 8, 10, 7, 18, 14, 9, 4, 6, 4, 3, 2], "percent_imaginary": 2.8}, "mean_frequency_cm-1": null, "zero_point_energy_meV_per_atom": null, "vibrational_entropy_J_per_K_mol_atoms": null, "isochoric_heat_capacity_J_per_K_mol_atoms": null}, "structure": {"cell": {"a": 5.19, "b": 8.976, "c": 5.189, "beta": 110.05}, "sites": [["Mg", "2a", 0, 0, 0], ["Mg", "4g", 0, 0.3347, 0], ["Mg", "4h", 0, 0.1653, 0.5], ["Fe", "2d", 0, 0.5, 0.5], ["O", "4i", 0.2426, 0, 0.7577], ["O", "8j", 0.2484, 0.1701, 0.2491]], "relaxed_in": "r²SCAN+U (U = 2.5 eV on Fe)", "starting_structure": "a calculated one from the Alexandria database"}, "ground_state": {"method": "r²SCAN+U", "program": "our DFT code", "energy_above_hull_meV_per_atom": 10, "magnetic_order": "antiferromagnetic"}, "notes_on_the_results": {"notes": ["There are imaginary modes at 6 of the 6 wavevectors that were calculated. The lowest calculated mode is 401i cm⁻¹ at the zone-boundary point q = (1, 0, 0) ≡ (0, 1, 0). It has 82% of its kinetic energy on O and 18% on Mg. O moves furthest. So the crystal, as calculated, would distort at 0 K.", "The sums over the modes don't count as values, since they need every mode to be real. With every imaginary mode, which is 2.8% of all, taken as a real one of the same size, the sums over the zone give a mean frequency of 378 cm⁻¹, a zero-point energy of 70.4 meV per atom, and at 298 K an entropy of 14.8 and a heat capacity of 18.8 J/(K·mol of atoms).", "In a magnet with a gap, an imaginary mode of over half the spectrum's highest frequency may mean that the electrons' calculated state is itself unstable, or nearly so, to another order of charges or orbitals. Its size may then be far off, and it needn't show that the real crystal distorts.", "The forces are those of its calculated antiferromagnetic order at 0 K.", "The remaining notes are on the crystal's structure and ground state.", "The lowest calculated mixture of competing phases rests on the fitted energy of Fe, with which that metal's compounds are usually off by 0.1 eV for each of its atoms, and seldom by over 0.3. Alloys and other metal-rich compounds of Fe are left out in r²SCAN+U, and one of them might lower the mixture."]}, "run_times": {"this_property": ["Our DFT code, r²SCAN+U single point, 99 runs (spin-polarised): from 15 s (24 atoms, 96 k-points) to 6.4 min (48 atoms, 48 k-points) on 16 vCPUs, summing to 3.0 h.", "Our DFT code, PBEsol+U single point, 4 runs (24 atoms, spin-polarised): from 5 s (32 k-points, light settings) to 25 s (45 k-points) on 4 vCPUs, summing to 50 s.", "Our DFT code, PBEsol+U single point (24 atoms, 180 k-points, spin-polarised): 22 s on 16 vCPUs (Intel Xeon).", "Our DFT code, PBEsol+U search for the lowest filling of the orbitals, 2 runs (24 atoms, 12 k-points, spin-polarised, light settings): 5 to 24 s each on 4 vCPUs (AMD EPYC).", "Our DFT code, PBEsol+U relaxation (24 atoms, 45 k-points, spin-polarised, 5 steps): 8 s on 16 vCPUs (AMD EPYC).", "Our DFT code, PBEsol+U single point with band energies, 2 runs (24 atoms, 180 k-points, spin-polarised): 10 s (bands at 15 k-points) and 28 s (bands at 79 k-points) on 16 vCPUs.", "Our DFT code, PBEsol+U DFPT permittivity and Born charges with their ground state (24 atoms, 75 k-points, further k-points of its own for the field's response, spin-polarised): 1.9 min on 16 vCPUs (Intel Xeon).", "phonopy, phonon spectrum and thermal properties from given force constants (12 atoms): 5 s on 4 vCPUs (AMD EPYC).", "phonopy, phonon density of states from given force constants (12 atoms): 3 s on 4 vCPUs (AMD EPYC).", "phonopy, phonon dispersion from given force constants (12 atoms): 2 s on 4 vCPUs (AMD EPYC).", "Together these used 49 vCPU-hours."]}}